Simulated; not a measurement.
{"formula": "Sr2CdZn4Sn3", "space_group": "P-4m2", "property": "orbital make-up of the electronic states", "method": {"name": "r²SCAN, with Löwdin's projections of the states", "program": "our DFT code", "known_error": "In our tests on 61 crystals, our DFT code and VASP agreed within 0.05 eV on a centre and 1 point on a share nine times in ten, but another choice of orbitals often changes a share by 10 to 60% of itself, and typically moves a centre by 0.1 eV, or by 0.3 for an early metal's d and 0.7 for a metal's p."}, "notes": ["Our DFT code projects the states on free atoms' orbitals, made orthogonal by Löwdin's method, and our own script averages over energy, so counts and shares are approximate.", "A shell's centre is the mean energy of the middle 80% of its filled states, over all its element's atoms, and its marks are the means around their 10% and 90% points. Its count includes its share of the bonds, so a formally empty shell has one too.", "In our tests against measurement (in arXiv:1505.05245 and arXiv:2007.11150), r²SCAN put the d states of Zn and Cd 1.6 to 3.2 eV too high.", "Energies are from the Fermi level, and states are counted down to −17 eV. A shell may have gaps between its marks, so its centre is a mean and needn't be a level. Weight in a distant band can pull a mark far out, and the centre too.", "Densities of states are of both spins, and are converged to about 5%, except beside narrow peaks and in dips. Those at the Fermi level are averaged over about 0.1 eV, so beside a steep edge they take in its tail.", "The rest of the states lies in shells that aren't named, such as most elements' outer s, or in no orbital, as between the atoms. Most metals' empty p shells aren't projected on, so their neighbours' counts and shares take in part of that weight.", "The empty d shell of Sr is projected on for the shares, and not for the counts.", "The d shell of Sr is wide enough to take in part of the neighbours' states, so its weight at the Fermi level can be too high.", "These states are calculated without spin–orbit coupling, which would split Sn 5p.", "The remaining notes are on the crystal's structure and ground state.", "r²SCAN puts grey tin, the reference for Sn, about 0.1 eV per atom too far below white tin, the metal (against the real difference in Mehl et al., arXiv:2010.07168). So a metal's formation energy can be about 0.1 eV too high for each Sn atom, as our fit to measured intermetallics also finds, with a wide scatter. That changes its energy above the hull only where elemental Sn is a competing phase."], "values": {"filled_shells": {"Cd 4d": {"electrons_per_atom": 10.0, "centre_eV": -9.3, "lower_mark_eV": -9.5, "upper_mark_eV": -8.7}, "Zn 3d": {"electrons_per_atom": 10.0, "centre_eV": -7.67, "lower_mark_eV": -8.0, "upper_mark_eV": -7.4}, "Sn 5s": {"electrons_per_atom": 1.7, "centre_eV": -7.69, "lower_mark_eV": -9.6, "upper_mark_eV": -3.5}, "Sn 5p": {"electrons_per_atom": 4.0, "centre_eV": -2.66, "lower_mark_eV": -5.8, "upper_mark_eV": -0.7}}, "states_at_the_fermi_level_per_eV_per_atom": 0.28, "mean_states_per_eV_per_atom_in_ranges_from_the_fermi_level": {"−1.5 to 0 eV": 0.36, "−0.3 to 0 eV": 0.29, "0 to 0.3 eV": 0.24, "0 to 1.5 eV": 0.26}, "shares_at_the_fermi_level_percent": {"Sn 5p": 41, "Sr 4d": 23, "Sn 5s": 3, "Zn 3d": 1, "the rest": 31}, "states_at_the_fermi_level_per_eV_per_atom_of_its_element": {"Sr 4d": 0.33, "Cd 4d": 0.009, "Zn 3d": 0.009, "Sn 5s": 0.025, "Sn 5p": 0.39}}, "structure": {"cell": {"a": 4.527, "c": 11.577}, "sites": [["Sr", "2g", 0, 0.5, 0.2555], ["Cd", "1a", 0, 0, 0], ["Zn", "1c", 0.5, 0.5, 0.5], ["Zn", "1d", 0, 0, 0.5], ["Zn", "2g", 0, 0.5, 0.8614], ["Sn", "1b", 0.5, 0.5, 0], ["Sn", "2g", 0, 0.5, 0.6335]], "relaxed_in": "r²SCAN", "starting_structure": "a calculated one from the Alexandria database"}, "ground_state": {"method": "r²SCAN", "program": "our DFT code", "energy_above_hull_meV_per_atom": 13, "magnetic_order": "none"}, "notes_on_the_results": {"notes": ["Within 1.5 eV of the Fermi level the density of states, per eV and atom and averaged over about 0.1 eV, is highest (0.52) at the upper end of that range. Within 1.5 eV of the Fermi level it is lowest (0.15) at +0.70 eV."]}, "run_times": {"this_property": ["Our DFT code, r²SCAN single point with density of states, 2 runs (10 atoms, 192 k-points, 1,350-point k-mesh for the density of states): 20 to 24 s each on 16 vCPUs (AMD EPYC).", "Of these, the runs added for the analysis of the shells used 5.3 vCPU-minutes.", "Of these, the runs added for the analysis of the Fermi level used 6.4 vCPU-minutes."]}}